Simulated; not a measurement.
{"formula": "ZrTi4Ru", "space_group": "C2/m", "property": "plasma frequency and Fermi velocity", "method": {"name": "r²SCAN", "program": "The DFT code and BoltzTraP2 26.3.1", "known_error": "In our tests on 28 metals, its plasma frequencies missed the measured ones by 13% in the median and were mostly too high, most of all in the magnets Fe and FeSn, at 1.7 and 2.6 times the measured."}, "notes": ["BoltzTraP2 interpolated the bands from 12564 irreducible k-points. The sums over the Fermi surface are at 300 K, without spin–orbit coupling. The plasma frequency is Drude's, unscreened. All electrons are taken to have one mean free path λ, which isn't calculated. Correlations that make electrons heavier are left out."], "values": {"plasma_frequency_eV": 2.81, "rms_fermi_velocity_1e5_m_per_s": 2.4, "resistivity_times_mean_free_path_1e-16_ohm_m2": 17.1, "lowest_plasma_frequency_eV": 2.45, "highest_plasma_frequency_eV": 3.09, "resistivity_times_mean_free_path_along_best_axis_1e-16_ohm_m2": 13.9, "resistivity_times_mean_free_path_along_worst_axis_1e-16_ohm_m2": 23.6}, "structure": {"cell": {"a": 9.777, "b": 4.525, "c": 5.578, "beta": 123.09}, "sites": [["Zr", "2a", 0, 0, 0], ["Ti", "4i", 0.294, 0, 0.6499], ["Ti", "4i", 0.3473, 0, 0.1919], ["Ru", "2c", 0, 0, 0.5]], "relaxed_in": "r²SCAN", "starting_structure": "a calculated one from the Alexandria database"}, "ground_state": {"method": "r²SCAN", "program": "dft", "energy_above_hull_meV_per_atom": 38, "magnetic_order": "none"}, "notes_on_the_results": {"notes": ["The plasma frequency is 3.09 eV along b, 2.86 along c and 2.45 normal to the bc plane, with a root mean square of 2.81. On their own k-mesh, these sums have 0.90 states per eV and atom at the Fermi level.", "The resistivity times λ is 13.9 × 10⁻¹⁶ Ω m² along b, 16.4 at 2° from c and 23.6 at 2° from the normal to the bc plane, with a harmonic mean of 17.1."]}, "run_times": {"this_property": ["r²SCAN single point with band energies (6 atoms, 480 k-points, bands at 198 k-points): 22 s on 4 vCPUs (AMD EPYC).", "r²SCAN single point with band energies, 14 runs (6 atoms, 480 k-points): from 10 s (bands at 544 k-points) to 27 s (bands at 2,121 k-points) on 16 vCPUs (AMD EPYC), summing to 4.2 min.", "BoltzTraP2, band interpolation and Boltzmann transport, 3 runs (6 atoms, 6 bands): from 5 s (198 irreducible k-points) to 15 s (1,482 irreducible k-points) on 4 vCPUs (AMD EPYC), summing to 25 s.", "BoltzTraP2, band interpolation and Boltzmann transport, 2 runs (6 atoms, 6 bands): 43 s (4,242 irreducible k-points) and 8.1 min (12,564 irreducible k-points) on 32 vCPUs.", "Together these used 5.9 vCPU-hours."]}}